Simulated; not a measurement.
{"formula": "Sr2Ge2S5", "space_group": "P2_1/c", "property": "band gap under pressure", "method": {"name": "r²SCAN, from cells of slightly less and more volume with the shape and atoms relaxed, at 0 K", "program": "dft", "known_error": "In our tests of r²SCAN on nine mostly stiff crystals without moments, the gap's dE/d ln V was on average 1.0 eV from the measured one and its dE/dP 7 meV per GPa, though a soft crystal's error per GPa can be many times that."}, "notes": ["The remaining notes are on the crystal's structure and ground state.", "The gap in r²SCAN is typically 20 to 30% too narrow, by our tests."], "caution": "Some of these results are doubtful; see the notes after them.", "structure": {"cell": {"a": 8.154, "b": 11.908, "c": 11.674, "beta": 130.03}, "sites": [["Sr", "4e", 0.0016, 0.1642, 0.4575], ["Sr", "4e", 0.4781, 0.6974, 0.5269], ["Ge", "4e", 0.1528, 0.0521, 0.16], ["Ge", "4e", 0.4812, 0.018, 0.6884], ["S", "4e", 0.0541, 0.2018, 0.2112], ["S", "4e", 0.0903, 0.0882, 0.9401], ["S", "4e", 0.2554, 0.5557, 0.9655], ["S", "4e", 0.3328, 0.512, 0.2916], ["S", "4e", 0.4907, 0.7054, 0.7985]], "relaxed_in": "r²SCAN", "starting_structure": "a guess, made by putting other elements into another crystal's structure, and relaxing or resizing it with learned potentials"}, "values": {"gap_slope_with_pressure_meV_per_GPa": 11.1, "gap_slope_with_log_volume_eV": -0.41, "least_direct_gap_slope_with_log_volume_eV": -0.36, "hydrostatic_bulk_modulus_GPa": 36.8}, "ground_state": {"method": "r²SCAN", "program": "dft", "energy_above_hull_meV_per_atom": 0, "band_gap_eV": 2.48, "magnetic_order": "none"}, "notes_on_the_results": {"notes": ["With 2% less and more volume (steps of 0.02 in ln V), and the shape and atoms relaxed, the pressure changes by +0.78 and −0.69 GPa, which is a bulk modulus of 36.8 GPa. Each 1% of volume changes a by 0.31%, b by 0.28% and c by 0.39%, and the angles too.", "The r²SCAN gap changes by +9 meV when squeezed and by −7 meV when stretched, so dE/d ln V is −0.41 eV and dE/dP is 11.1 meV per GPa.", "The least direct gap changes by +8 meV when squeezed and by −6 meV when stretched, so its dE/d ln V is −0.36 eV and its dE/dP is 9.7 meV per GPa.", "A slope of under 1 eV in the volume is within the method's error, so even its sign is unsure."]}, "run_times": {"this_property": ["r²SCAN relaxation in a fixed cell, 9 runs (36 atoms, 48 k-points): from 40 s (3 steps) to 1.9 min (5 steps) on 16 vCPUs, summing to 10 min.", "r²SCAN single point with band energies, 3 runs (36 atoms, 12 k-points, bands at 23 k-points): 19 to 23 s each on 16 vCPUs (AMD EPYC), summing to 62 s.", "Together these used 3.0 vCPU-hours."]}}